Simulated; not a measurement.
{"formula": "KCo(CO3)(PO4)", "space_group": "P-1", "property": "band gap", "method": {"name": "HSE06, without phonons or spin–orbit coupling", "program": "dft", "known_error": "In our tests on 44 magnetic insulators of 3d metals, HSE06 missed the measured gap, mostly an edge of absorption, by 0.7 eV on average, and was usually too wide."}, "notes": ["The least direct gap is taken within one spin.", "HSE06's band edges were sought on its k-mesh, at points where the ground state's bands lie at or near their edges, and where its own levels pointed to a narrower gap. So a place that symmetry doesn't fix is usually taken from those bands, and is only rough.", "Coordinates of k are in the reciprocal axes of the conventional cell.", "The remaining notes are on the crystal's structure and ground state.", "r²SCAN+U can choose the wrong magnetic order, or give one to a crystal that really has none.", "With a U, an order of the d orbitals can distort a crystal far more than it really does."], "caution": "The crystal's structure or ground state is in some doubt; see the notes after the results.", "structure": {"cell": {"a": 4.833, "b": 5.934, "c": 9.511, "alpha": 86.27, "beta": 80.69, "gamma": 86.59}, "sites": [["K", "2i", 0.1108, 0.2762, 0.3238], ["Co", "2i", 0.2695, 0.256, 0.8464], ["C", "2i", 0.4651, 0.2388, 0.6073], ["P", "2i", 0.3057, 0.7425, 0.9398], ["O", "2i", 0.1051, 0.6754, 0.0743], ["O", "2i", 0.1986, 0.2835, 0.654], ["O", "2i", 0.1996, 0.9498, 0.8537], ["O", "2i", 0.3362, 0.5605, 0.8258], ["O", "2i", 0.3997, 0.226, 0.0261], ["O", "2i", 0.4027, 0.805, 0.2824], ["O", "2i", 0.4245, 0.7617, 0.5177]], "relaxed_in": "r²SCAN+U (U = 2.3 eV on Co)", "starting_structure": "a calculated one from the Materials Project"}, "values": {"band_gap_eV": 2.46, "gap_type": "between opposite spins", "valence_top_at": "near k = (0.29, 0.34, −0.15)", "conduction_bottom_at": "zone-boundary point k = (0.5, 0, 0.5)", "least_direct_gap_eV": 2.55, "least_direct_gap_at": "zone-boundary point k = (0.5, 0, 0)", "sizes_of_the_largest_moments_within_atomic_spheres_μB": {"Co": 1.13}}, "ground_state": {"method": "r²SCAN+U", "program": "dft", "energy_above_hull_meV_per_atom": 55, "band_gap_eV": 1.29, "magnetic_order": "ferromagnetic", "kind_of_order_is_decided_in_this_method": false}, "notes_on_the_results": {"notes": ["The valence top is in the minority spin, and the conduction bottom in the other.", "The remaining notes are on the crystal's structure and ground state.", "The crystal's relaxation began in space group P2_1 with 22 atoms in the primitive cell, and didn't keep that symmetry.", "The magnetic order is undecided, since the lowest states are too close to rank with confidence.", "The gap depends on the order: in r²SCAN+U and on the same k-points, another state, with opposed spins and no net moment, has a gap that is 0.36 eV wider."]}, "run_times": {"this_property": ["HSE06 single point with band energies (22 atoms, 30 k-points, bands at 10 k-points, spin-polarised): 2.5 min on 16 vCPUs (Intel Xeon)."]}}